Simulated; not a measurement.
{"formula": "CsNp(AsO4)2", "space_group": "P-3", "property": "relaxed structure and formation energy", "method": {"name": "r²SCAN", "program": "dft", "known_error": "On compounds of Pa to Cm in our tests, with or without rVV10, it missed over 50 measured formation enthalpies by 0.07 to 0.08 eV per atom and 147 volumes by 2.2% on average."}, "notes": ["A learned potential took the relaxation's first steps, and DFT finished it. No distortion of lower symmetry was looked for, except any that an order of spins or orbitals brings, so the crystal may be unstable against one.", "The values with spin–orbit coupling rest on a further run, with no atom moved and the spins started along c. All the others leave it out. With Pa to Cm we haven't tested the coupling's effect on the formation energy against measurement, and it can differ much between functionals and between programs.", "The hull is built from a list of measured and predicted phases of these elements, in the same method. Most of those were relaxed by a learned potential and then loosely by DFT, which in a few left the potential's cell as it was.", "In our tests the cohesive energies of Th to Cm missed by up to 1 eV per atom.", "A label such as O1 counts that element's sites, in the structure's order.", "The formation energy is relative to bcc Cs, α-Np, black As (not its usual form) and O₂ molecules.", "Our list of phases has no other structure of this formula, so none was compared.", "A partly filled 5f shell has several states in r²SCAN, and a calculation can end in one that is up to 0.1 eV per atom above the lowest, with another gap and another ranking of the magnetic orders.", "The moments on neptunium are the spins alone, without the orbital moment, which opposes the spin and is usually as large or larger. The real moments on neptunium, and their order, may be quite different, or they may vanish.", "Neptunium has no stable isotope, so this crystal is radioactive.", "With spin–orbit coupling a gap in r²SCAN is usually too narrow, so it needn't be nearer the real one than the gap without.", "r²SCAN can choose the wrong magnetic order, or give one to a crystal that really has none."], "caution": "Some of these results are doubtful; see the notes after them.", "structure": {"cell": {"a": 5.284, "c": 9.424}, "sites": [["Cs", "1a", 0, 0, 0], ["Np", "1b", 0, 0, 0.5], ["As", "2d", "1/3", "2/3", 0.2921], ["O", "2d", "1/3", "2/3", 0.1192], ["O", "6g", 0.0594, 0.3494, 0.3642]], "relaxed_in": "r²SCAN", "before_relaxation": {"source": "a calculated one from the Alexandria database", "space_group": "P-3", "cell": {"a": 5.474, "c": 9.473}, "sites": [["Cs", "1a", 0, 0, 0], ["Np", "1b", 0, 0, 0.5], ["As", "2d", "1/3", "2/3", 0.2937], ["O", "2d", "1/3", "2/3", 0.1182], ["O", "6g", 0.0773, 0.3459, 0.3657]]}}, "values": {"formation_energy_eV_per_atom": -2.037, "energy_above_hull_meV_per_atom": 5, "cohesive_energy_eV_per_atom": 4.83, "band_gap_eV": 1.17, "gap_is_direct": false, "least_direct_gap_eV": 1.21, "density_g_per_cm3": 4.72, "volume_Å3_per_atom": 18.99, "magnetic_order": "ferromagnetic", "kind_of_order_is_decided_in_this_method": false, "net_moment_μB_per_formula_unit": 2.0, "formation_energy_with_spin_orbit_eV_per_atom": -2.047, "band_gap_with_spin_orbit_eV": 0.9, "dimensions_of_bonding": 3, "is_polar": false, "nearest_neighbours_Å": {"As–O": 1.63, "Np–O": 2.14, "Cs–O": 3.25}, "neighbours": {"Cs": "12 O (6 at 3.25 and 6 at 3.83 Å)", "Np": "6 O at 2.14 Å [NpO₆ octahedron]", "As": "4 O (1 at 1.63 and 3 at 1.71 Å) [AsO₄ tetrahedron, angles 105 to 113°]", "O1": "1 As at 1.63 Å and 3 Cs at 3.25 Å", "O2": "1 As at 1.71 Å, 1 Np at 2.14 Å and 1 Cs at 3.83 Å"}, "shortest_distances_of_other_pairs_Å": {"Cs–As": 4.11}, "lowest_mixture_of_other_formulas": [{"formula": "CsAs3O8", "space_group": "C2/c", "share_of_atoms": 0.5, "formation_energy_eV_per_atom": -1.452, "structure_is_from": "the Materials Project"}, {"formula": "Np2O5", "space_group": "C2/c", "share_of_atoms": 0.292, "formation_energy_eV_per_atom": -3.315, "structure_is_from": "the Materials Project"}, {"formula": "CsAsO3", "space_group": "P2_1/c", "share_of_atoms": 0.208, "formation_energy_eV_per_atom": -1.674, "structure_is_by_analogy": true}], "energy_above_that_mixture_meV_per_atom": 5}, "notes_on_the_results": {"notes": ["Through its 6 O, Np shares corners with 6 As. Through its 4 O, As shares corners with 3 Np. That count leaves out Cs.", "The magnetic order is undecided, since the lowest states are too close to rank with confidence.", "The band gap is indirect, from a point near k = (0.67, −0.33, 0.01) to L. Both edges of the gap belong to the majority spin. The least direct gap within one spin lies at L. r²SCAN puts the filled 5f levels of neptunium too high and the empty ones too low, so the real gap may be much wider than r²SCAN's, as it was by 1.5 to 2 eV in our tests of three dioxides. Here k is in the reciprocal axes of the conventional cell.", "A run with spin–orbit coupling can settle in several states, so it was started both afresh and from the saved density of a run without the coupling. The start from the density gives the values with the coupling, since it ended 204 meV per Np atom below the fresh start, which had a gap of 0.11 eV. These starts can't rule out a still lower state. Each run that read the density was on the DFT code, and its time includes a repeat of the run that saved it."]}, "run_times": {"relaxation_and_ground_state": ["The learned potential PET-OMat, first guess at the structure, which DFT may not use (12 atoms): 9 s on 4 vCPUs (Intel Xeon).", "r²SCAN single point, 4 runs (12 atoms): from 8 s (48 k-points, light settings) to 24 s (48 k-points, spin-polarised) on 4 vCPUs (Intel Xeon), summing to 69 s.", "r²SCAN single point, 11 runs (spin-polarised): from 10 s (24 atoms, 36 k-points, light settings) to 3.9 min (48 atoms, 12 k-points, light settings) on 16 vCPUs (Intel Xeon), summing to 8.0 min.", "r²SCAN relaxation (12 atoms, 48 k-points, spin-polarised, 10 steps): 48 s on 16 vCPUs (Intel Xeon).", "r²SCAN single point with band energies, 2 runs (12 atoms, 196 k-points, spin-polarised): 14 s (bands at 34 k-points) and 28 s (bands at 54 k-points) on 16 vCPUs (Intel Xeon).", "r²SCAN single point with band energies (12 atoms, 36 k-points, bands at 13 k-points, spin-polarised): 26 s on 4 vCPUs (Intel Xeon).", "r²SCAN+SOC single point with band energies, 2 runs (12 atoms, 36 k-points): 44 s (bands at 13 k-points) and 2.6 min (with a search for the band edges over many further k-points) on 16 vCPUs (Intel Xeon).", "r²SCAN+SOC single point with band energies, 2 runs (12 atoms, 36 k-points): 1.9 min (bands at 13 k-points) and 12 min (with a search for the band edges over many further k-points) on 4 vCPUs (Intel Xeon).", "Together these used 4.5 vCPU-hours."]}}